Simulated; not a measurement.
{"formula": "MgPdTe", "space_group": "Pnma", "property": "optical response and colour of a metal", "method": {"name": "r²SCAN", "program": "dft", "known_error": "In our tests on 21 metals, its reflectance near 633 nm missed the measured one by 4 percentage points in the median, but by 19 to 28 in copper, TiN and AuAl₂, and in an earlier test by 38 in VN."}, "notes": ["The spectrum is that of independent particles, without local fields or spin–orbit coupling. The free electrons' damping isn't calculated, but taken as 0.1 eV. The transitions between bands are smeared by 0.1 eV, and their lifetimes, which would smooth peaks and dips, are left out.", "A reflectance is a flat surface's at normal incidence, and the colour is that of its mirror reflection in daylight. They and ε are means over polarisations. The film is free-standing and has that mean ε, and the sunlight is AM1.5G. The sphere is far smaller than the wavelength, and a value for a range is a mean over photon energy."], "caution": "Some of these results are doubtful; see the notes after them.", "values": {"unscreened_plasma_energy_of_free_electrons_eV": null, "polarisation_of_plasmon_and_onset": "none, as they are those of the mean ε", "lowest_plasmon_eV": null, "interband_onset_eV": null, "reflectance_percent": {"450 nm": 38, "550 nm": 36, "633 nm": 37, "650 nm": 38}, "permittivity_at_633_nm": {"ε1": 10, "ε2": 9.1}, "interband_ε2": {"0.5 eV": 6.6, "0.75 eV": 6.9, "1 eV": 7.6, "1.25 eV": 7.8, "1.5 eV": 9.2, "2 eV": 9.0, "3 eV": 13, "5 eV": 9.4}, "colour_CIELAB": {"L*": 67, "a*": 2, "b*": -2, "C*": 3}, "sunlight_absorbed_by_an_opaque_piece_percent": 62, "daylight_through_a_10_nm_film_percent": 41, "width_of_hyperbolic_range_eV": 0.0, "absorption_of_a_small_sphere_in_water_um2_per_um3": {"400 to 700 nm": 8.7, "700 to 1350 nm": 3.1}, "mean_interband_ε2_from_800_to_2500_nm": 7.6}, "structure": {"cell": {"a": 9.044, "b": 4.411, "c": 6.426}, "sites": [["Mg", "4c", 0.1342, 0.25, 0.2563], ["Pd", "4c", 0.3912, 0.25, 0.4788], ["Te", "4c", 0.1301, 0.25, 0.716]], "relaxed_in": "r²SCAN", "starting_structure": "a calculated one from the Alexandria database"}, "ground_state": {"method": "r²SCAN", "program": "dft", "energy_above_hull_meV_per_atom": 97, "magnetic_order": "none"}, "notes_on_the_results": {"notes": ["In this method it is a semimetal, whose few free carriers depend on how the Fermi level is smeared. Their plasma energy comes out about 0.5 eV (0.4 along a, 0.6 along b and 0.6 along c), which is too rough to count as a value, and the plasmon gets none either.", "Up to 8 eV, the mean ε₂ of the transitions between bands has local peaks of 10 at 1.7 eV and 13 at 3.6 eV. It is already over 1 at 0.3 eV, the lowest energy that is looked at, so no onset is given.", "At 633 nm, depending on the polarisation, it reflects 37% along a, 35% along b and 40% along c, a contrast of 6 points by the unrounded values.", "The absorption of a small sphere of it in water has no strong, clear peak between 0.5 and 5 eV, but rises to 52 μm² per μm³ by 5 eV. The sphere's plasmon needs ε₁ near −3.5 and a small ε₂.", "From 4.43 eV to 4.91 eV, ε₁ is negative for one polarisation and positive for another, and that is the widest of several such stretches. But to count as hyperbolic it has to be larger in size than ε₂ in both, and no such range is 0.05 eV wide. Within that stretch it comes nearest at 4.68 eV, where ε is −0.89 + 10i along a, 1.7 + 12i along b and 0.70 + 12i along c.", "The remaining notes are on the crystal's structure and ground state.", "Another structure of this formula, one from OQMD in space group F-43m, lies 59 meV per atom below the crystal.", "The ground state's bands, in r²SCAN, touch or overlap only slightly, and that functional can close a real gap."]}, "run_times": {"this_property": ["r²SCAN single point with independent-particle optics (12 atoms, 240 k-points, 120-point k-mesh for the optics, 181 bands, k·p interpolation between the k-points): 4.8 min on 4 vCPUs (Intel Xeon)."]}}